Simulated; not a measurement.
{"formula": "CaCo2N2", "space_group": "I4/mcm", "property": "plasma frequency and Fermi velocity", "method": {"name": "r²SCAN", "program": "The DFT code and BoltzTraP2 26.3.1", "known_error": "In our tests on 28 metals, its plasma frequencies missed the measured ones by 13% in the median and were mostly too high, most of all in the magnets Fe and FeSn, at 1.7 and 2.6 times the measured."}, "notes": ["BoltzTraP2 interpolated the bands from 6780 irreducible k-points. The sums over the Fermi surface are at 300 K, without spin–orbit coupling. The plasma frequency is Drude's, unscreened. All electrons are taken to have one mean free path λ, which isn't calculated. Correlations that make electrons heavier are left out.", "The remaining notes are on the crystal's structure and ground state.", "r²SCAN puts the magnetic metals Cr, Fe and Co too low in energy beside many of their compounds, so this crystal's energy above the hull may be too high."], "caution": "The crystal's structure or ground state is in some doubt; see the notes after the results.", "structure": {"cell": {"a": 5.97, "c": 7.693}, "sites": [["Ca", "4a", 0, 0, 0.25], ["Co", "8h", 0.1331, 0.6331, 0], ["N", "8h", 0.3362, 0.8362, 0]], "relaxed_in": "r²SCAN", "starting_structure": "a calculated one from the Open Quantum Materials Database"}, "values": {"plasma_frequency_eV": 2.49, "rms_fermi_velocity_1e5_m_per_s": 4.25, "resistivity_times_mean_free_path_1e-16_ohm_m2": 36.2, "lowest_plasma_frequency_eV": 0.68, "highest_plasma_frequency_eV": 3.01, "resistivity_times_mean_free_path_along_best_axis_1e-16_ohm_m2": 25.2, "resistivity_times_mean_free_path_along_worst_axis_1e-16_ohm_m2": 276}, "ground_state": {"method": "r²SCAN", "program": "dft", "energy_above_hull_meV_per_atom": 129, "magnetic_order": "none"}, "notes_on_the_results": {"notes": ["The plasma frequency is 3.01 eV in the ab plane and 0.68 along c, with a root mean square of 2.49. On their own k-mesh, these sums have 0.18 states per eV and atom at the Fermi level.", "The resistivity times λ is 25.2 × 10⁻¹⁶ Ω m² in the ab plane and 276 along c, with a harmonic mean of 36.2.", "The remaining notes are on the crystal's structure and ground state.", "The ground state's bands, in r²SCAN, touch or overlap only slightly, and that functional can close a real gap."]}, "run_times": {"this_property": ["r²SCAN single point with band energies (10 atoms, 7×7×7 k-mesh, bands at 59 k-points): 16 s on 4 vCPUs (Intel Xeon).", "r²SCAN single point with band energies, 14 runs (10 atoms, 7×7×7 k-mesh): from 5 s (bands at 150 k-points) to 59 s (bands at 1,196 k-points) on 16 vCPUs, summing to 4.2 min.", "BoltzTraP2, band interpolation and Boltzmann transport, 5 runs (10 atoms, 3 bands): from 3 s (150 irreducible k-points) to 54 s (2,393 irreducible k-points) on 4 vCPUs (AMD EPYC), summing to 74 s.", "BoltzTraP2, band interpolation and Boltzmann transport (10 atoms, 3 bands, 6,780 irreducible k-points): 3.3 min on 32 vCPUs (AMD EPYC).", "Together these used 3.0 vCPU-hours."]}}